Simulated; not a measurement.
{"formula": "Ca2Pd2Sb", "space_group": "C2/c", "property": "surface energy and work function", "of": {"face": "(1 1 0)", "termination": "half a plane of Ca, with Pd at 1.18 Å beneath it as cut"}, "method": {"name": "r²SCAN on a slab", "program": "dft", "known_error": "In our r²SCAN tests, work functions were 0.2 eV too low on average and up to 0.7 (37 faces of 16 crystals), and five elements' mean surface energies within 21% of measurement; compounds' are untested."}, "notes": ["The surface stress is rough: in our test on one face of a metal, it went from 0.8 to 1.9 N/m with the mesh and the thickness.", "The cut leaves half of one plane on each side, and a face that ends in a whole plane can have very different values.", "The cut breaks 17.4 Ca–Pd (2.99 to 3.22 Å), 15.2 Ca–Ca (3.61 to 3.80 Å), 10.9 Ca–Sb (3.26 to 3.52 Å) and 2.2 Pd–Pd (2.73 Å) bonds per nm², for the two new faces together.", "The slab is bare and stoichiometric. A learned potential (PET-OMat) chose its cut and starting positions, from which r²SCAN relaxed it. A reconstruction may have been missed, and no other thickness was tried.", "The values leave out spin–orbit coupling."], "values": {"surface_energy_J_per_m2": 0.94, "work_function_eV": 2.34, "tensile_surface_stress_averaged_over_directions_N_per_m": 0.8, "outer_atoms_move_out_from_slab_middle_A": {"Ca": -0.25}}, "structure": {"cell": {"a": 9.951, "b": 5.66, "c": 8.228, "beta": 103.85}, "sites": [["Ca", "8f", 0.1506, 0.1478, 0.1516], ["Pd", "8f", 0.1309, 0.3744, 0.4918], ["Sb", "4e", 0, 0.6754, 0.25]], "relaxed_in": "r²SCAN", "starting_structure": "a calculated one, made by putting other elements into a structure from the Materials Project or the Crystallography Open Database and relaxing it with the learned potential PET-OMat", "slab": {"atoms": 30, "thickness_A": 14.7, "surface_cell": {"a": 5.72, "b": 8.23, "gamma": 102.0}}}, "ground_state": {"method": "r²SCAN", "program": "dft", "energy_above_hull_meV_per_atom": 34, "magnetic_order": "none"}, "notes_on_the_results": {"notes": ["Another cut of this face gives 1.03 J/m², as the mean of its two sides."]}, "run_times": {"this_property": ["The learned potential PET-OMat, first guess at the structure, which DFT may not use (10 atoms): 8 s on 4 vCPUs (Intel Xeon).", "The learned potential PET-OMat, screening and relaxations of candidate slabs, 3 runs (at most 112 atoms): from 52 s (1 face) to 3.5 min (15 faces) on 16 vCPUs (AMD EPYC), summing to 5.5 min.", "r²SCAN relaxation in a fixed cell, 6 runs (cell with vacuum): from 41 s (30 atoms, 35 k-points, 5 steps) to 3.6 min (40 atoms, 28 k-points, 5 steps) on 16 vCPUs, summing to 11 min.", "r²SCAN single point, 3 runs: from 3.7 min (10 atoms, 980 k-points) to 4.9 min (30 atoms, 70 k-points, cell with vacuum) on 4 vCPUs (Intel Xeon), summing to 12 min.", "r²SCAN single point, 8 runs: from 28 s (10 atoms, 960 k-points) to 3.8 min (20 atoms, 540 k-points) on 16 vCPUs, summing to 17 min.", "Together these used 9.9 vCPU-hours.", "These runs were for 6 cuts of its faces together."]}}